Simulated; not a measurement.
{"formula": "La4RhAg", "space_group": "F-43m", "property": "relaxed structure and formation energy", "method": {"name": "r²SCAN", "program": "dft", "known_error": "On alloys and other crystals with few anions or none in our tests, it missed measured formation enthalpies by 0.05 eV per atom and volumes by 1.5% on average. Its competing phases and elements may have used any of our builds. Put on one zero, their energies agreed within 0.13 meV per atom in nine of ten, but about one magnetic run in fifty ended in another state."}, "notes": ["A learned potential took the relaxation's first steps, and DFT finished it. No distortion of lower symmetry was looked for, except any that an order of spins or orbitals brings, so the crystal may be unstable against one.", "The hull is built from a list of measured and predicted phases of these elements, in the same method. Most of those were relaxed by a learned potential and then loosely by DFT, which in a few left the potential's cell as it was.", "In our tests the cohesive energies of 22 transition metals missed by 0.4 eV per atom on average, and a compound carries its elements' errors in proportion.", "The states at the Fermi level are averaged over about 0.1 eV.", "A label such as La1 counts that element's sites, in the structure's order.", "The formation energy is relative to double hcp La, fcc Rh and fcc Ag.", "Our list of phases has no other structure of this formula, so none was compared."], "caution": "Some of these results are doubtful; see the notes after them.", "values": {"formation_energy_eV_per_atom": -0.399, "energy_above_hull_meV_per_atom": 11, "cohesive_energy_eV_per_atom": 4.4, "band_gap_eV": 0.0, "states_at_fermi_level_per_eV_per_atom": 1.03, "unenhanced_sommerfeld_coefficient_mJ_per_K2_per_mol_of_atoms": 2.42, "density_g_per_cm3": 7.18, "volume_Å3_per_atom": 29.53, "magnetic_order": "none", "dimensions_of_bonding": 3, "is_polar": false, "nearest_neighbours_Å": {"La–Rh": 2.91, "Ag–Ag": 3.18, "La–Ag": 3.42}, "neighbours": {"La1": "3 Rh at 2.96 Å, 3 Ag at 3.54 Å and 6 La (3 at 3.60 and 3 at 3.76 Å)", "La2": "2 Ag at 3.42 Å, 10 La (2 at 3.60, 4 at 3.74 and 4 at 3.77 Å) and 2 Rh at 3.60 Å", "La3": "2 Rh at 2.91 Å (152° apart), 2 Ag at 3.63 Å and 10 La (4 at 3.74, 2 at 3.76 and 4 at 3.81 Å)", "Rh": "9 La (3 at 2.91, 3 at 2.96 and 3 at 3.60 Å)", "Ag": "3 Ag at 3.18 Å and 9 La (3 at 3.42, 3 at 3.54 and 3 at 3.63 Å) [icosahedron]"}, "lowest_mixture_of_other_formulas": [{"formula": "La5RhAg2", "space_group": "Pnma", "share_of_atoms": 0.667, "formation_energy_eV_per_atom": -0.378, "structure_is_by_analogy": true}, {"formula": "La7Rh3", "space_group": "P6_3mc", "share_of_atoms": 0.278, "formation_energy_eV_per_atom": -0.572, "structure_is_from": "the Materials Project"}, {"formula": "La", "share_of_atoms": 0.056}], "energy_above_that_mixture_meV_per_atom": 11}, "structure": {"cell": {"a": 14.152}, "sites": [["La", "16e", 0.0998, 0.0998, 0.0998], ["La", "24f", 0.3114, 0, 0], ["La", "24g", 0.5596, 0.25, 0.25], ["Rh", "16e", 0.8913, 0.8913, 0.8913], ["Ag", "16e", 0.3294, 0.3294, 0.3294]], "relaxed_in": "r²SCAN", "before_relaxation": {"source": "a calculated one from the Alexandria database", "space_group": "F-43m", "cell": {"a": 14.183}, "sites": [["La", "16e", 0.0998, 0.0998, 0.0998], ["La", "24f", 0.312, 0, 0], ["La", "24g", 0.5589, 0.25, 0.25], ["Rh", "16e", 0.8914, 0.8914, 0.8914], ["Ag", "16e", 0.3306, 0.3306, 0.3306]]}}, "notes_on_the_results": {"notes": ["In a separate calculation of its elastic constants at 0 K, a strain lowered the structure's energy, so it came out mechanically unstable. These values are for it undistorted.", "The relaxed crystal is itself among the listed phases, one from Alexandria.", "No lower state came from starting with parallel or opposed spins."]}, "run_times": {"relaxation_and_ground_state": ["The learned potential PET-MAD, first guess at the structure, which DFT may not use (24 atoms): 13 s on 4 vCPUs (Intel Xeon).", "r²SCAN single point, 3 runs (24 atoms): from 46 s (4×4×4 k-mesh, light settings) to 91 s (5×5×5 k-mesh) on 4 vCPUs (Intel Xeon), summing to 3.3 min.", "r²SCAN single point, 18 runs (spin-polarised, light settings): from 16 s (24 atoms, 4×4×4 k-mesh) to 5.3 min (48 atoms, 32 k-points) on 16 vCPUs, summing to 20 min.", "r²SCAN relaxation (24 atoms, 4×4×4 k-mesh, 5 steps): 18 s on 16 vCPUs (AMD EPYC).", "r²SCAN single point with band energies (24 atoms, 4×4×4 k-mesh, bands at 32 k-points): 70 s on 16 vCPUs (Intel Xeon).", "Together these used 6.0 vCPU-hours."]}}